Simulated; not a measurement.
{"title": "GaCl leaving (*Sb)₂(*SbCl)GaCl, on bare GaSb(110) (after 1 Cl₂)", "sort": "desorption of a product", "process": "chemical etching, by neutral molecules or atoms in a vacuum, with no ions, light or solvent", "equation": "(*Sb)₂(*SbCl)GaCl → the surface without it + GaCl(g)", "notation": "A star marks an atom that is bound to the rest of the solid, a dot a dangling bond, and (g) one molecule or atom in the gas.", "surface": "bare GaSb(110). The surface had already been through *Ga + *Sb + Cl₂(g) → *Ga–Cl + *Sb–Cl. Each earlier step gave the lowest such product that a search found, whatever its barrier.", "series": [{"series": "A surface atom desorbs with its end groups (the earlier steps: 1 × Cl₂ on one cation; what leaves with it: Cl)", "what_changes": "the surface and its site", "here": "bare GaSb(110); Ga"}, {"series": "A surface atom desorbs with its end groups (the surface: bare GaSb(110); the earlier steps: 1 × X₂ on one Ga; what leaves with it: X; the atom: Ga)", "what_changes": "the halogen X", "here": "Cl"}], "method": {"slab": "The slab was cut from the bulk crystal, with 5 atomic layers and a bare, relaxed back. The lowest 2 are held. For this record DFT relaxed all but the 24 held atoms of the slab's 62 (Ga₃₀Sb₃₀Cl₂), in a periodic cell of 12.95 by 12.21 Å at 90° (1.58 nm²) that is 25 Å high.", "dft": "Plane-wave PAW DFT, with a cutoff of 510 eV (around which the plane waves fade out), a 2×2 mesh of k-points shifted from Γ by 0.5 and 0.5 of a step, Gaussian smearing of 0.01 eV and a dipole correction. Each gas is one molecule in a box, at the same cutoff. Structures were converged on r²SCAN+rVV10's own forces, to 0.03 eV/Å unless a doubt says otherwise, by our optimiser, in which a learned potential only chooses the next point. Each energy is then a single point with a search for lower electronic states, magnetic ones included. The values in HSE06-D3(BJ), rev-vdW-DF2 and RPBE are such single points on r²SCAN+rVV10's structures, and not those methods' own minima or saddles. RPBE has no dispersion term, so can put a state that dispersion binds, as it does a large adsorbed molecule, far too high.", "search": "Paths were searched with the potential PET-MAD (PET-MAD-S 1.6, learned from r²SCAN without spin), with D3(BJ) added. From 1 choice of reacting atoms it relaxed 95 poses with the bonds half made, tried to climb from 3 of them to saddles, and drove the bonds from 10 other starts, and found 10 paths, repeats included. 2 of the lowest paths were then tried in DFT. The record gives the lowest, preferring those without side reactions. Each saddle has a negative curvature in DFT, and was followed down on both sides. A lower path, or another reaction altogether, may exist. Beside those counts, a second search from 21 new starts, with another learned potential, offered DFT one further path. The lowest product was also sought by a second search, from new starts.", "zero_point_terms": "They are harmonic, from the vibrations of 13 atoms at and around the reacting bonds, with all the others held."}, "known_errors": ["This sort of step hasn't been checked against measurements. Where 17 saddles from the same search were set against experiments, mostly for small molecules on silicon and metals, r²SCAN+rVV10's energy from the gas was off by 0.38 eV on average (70% of their mean size), and too low in 16.", "In a random 44 steps with a whole barrier, a harder search from another seed moved that by a mean 0.04 eV (3%), and lowered no highest saddle by over 0.05 eV, but in two it found only a barrier 0.3 or 0.5 eV (5 or 48%) higher. Of eight with a partial or stray path, it lowered one by 1.05 eV (75% of those barriers' mean). Of 11 with no barrier, it gave a saddle in one. ", "Energies are electronic ones, extrapolated to no smearing, with no zero-point, thermal or entropy terms and no spin–orbit coupling. They hold for this slab and coverage, and the slab's size wasn't varied for this case.", "A surface that earlier steps prepared may not be in its lowest form. "], "reacting_bonds": {"mechanism_searched": "The reacting Ga atom and its Cl are drawn away from every atom that holds them. They may rest on others before they desorb.", "site_and_mechanism": "directly", "bonds_to_break": ["Ga49–Sb43", "Ga49–Sb55", "Ga49–Sb59"]}, "outcome": "One saddle was found on the path. The step's largest rise is from the surface before the step to the products apart. The group first moves to another site (Ga49–Ga53 and Ga49–Sb60 formed), so the saddles are those of that move, and not of its leaving.", "values": [{"quantity": "barrier, for a move to another site", "definition": "The energy of the saddle less that of the surface before the step.", "eV": {"r²SCAN+rVV10": 1.79, "HSE06-D3(BJ)": 1.94, "rev-vdW-DF2": 1.29, "RPBE": 1.36}, "agreement": "The slab's 3 methods with dispersion span 0.65 eV, or 36% of r²SCAN+rVV10's value.", "zero_point_term_to_add_eV": {"r²SCAN+rVV10": -0.04}}, {"quantity": "reverse barrier, for a move to another site", "definition": "The energy of the saddle less that of the path's end.", "eV": {"r²SCAN+rVV10": 0.85, "HSE06-D3(BJ)": 0.87, "rev-vdW-DF2": 0.7, "RPBE": 0.9}, "agreement": "The slab's 3 methods with dispersion span 0.17 eV, or 20% of r²SCAN+rVV10's value.", "zero_point_term_to_add_eV": {"r²SCAN+rVV10": -0.02}}, {"quantity": "largest rise", "definition": "Each method's own largest rise from one state to a later one, between the reactants and the products, among the states that it calculated. In r²SCAN+rVV10 it's from the surface before the step to the products apart.", "eV": {"r²SCAN+rVV10": 2.04, "HSE06-D3(BJ)": 2.24, "rev-vdW-DF2": 1.41, "RPBE": 1.36}, "agreement": "The slab's 3 methods with dispersion span 0.83 eV, or 41% of r²SCAN+rVV10's value.", "zero_point_term_to_add_eV": {"r²SCAN+rVV10": -0.05}}, {"quantity": "reaction energy", "definition": "The energy of the products apart less that of the surface before the step. It's negative where the step releases energy. The surface after is the lowest of 2 relaxed forms.", "eV": {"r²SCAN+rVV10": 2.04, "HSE06-D3(BJ)": 2.24, "rev-vdW-DF2": 1.41, "RPBE": 0.89}, "agreement": "The slab's 3 methods with dispersion agree on the sign, and span 0.83 eV, or 41% of r²SCAN+rVV10's value. RPBE, without dispersion, has the same sign as r²SCAN+rVV10.", "zero_point_term_to_add_eV": {"r²SCAN+rVV10": -0.05}}, {"quantity": "reaction energy before anything leaves, for a move to another site", "definition": "The energy of the path's end less that of the surface before the step.", "eV": {"r²SCAN+rVV10": 0.94, "HSE06-D3(BJ)": 1.07, "rev-vdW-DF2": 0.59, "RPBE": 0.46}, "agreement": "The slab's 3 methods with dispersion agree on the sign, and span 0.48 eV, or 51% of r²SCAN+rVV10's value. RPBE, without dispersion, has the same sign as r²SCAN+rVV10.", "zero_point_term_to_add_eV": {"r²SCAN+rVV10": -0.02}}, {"quantity": "desorption energy of what leaves", "definition": "The energy of the products apart less that of the path's end. It includes the surface's relaxation afterwards, and no barrier to it was searched for.", "eV": {"r²SCAN+rVV10": 1.1, "HSE06-D3(BJ)": 1.17, "rev-vdW-DF2": 0.82, "RPBE": 0.43}, "agreement": "The slab's 3 methods with dispersion agree on the sign, and span 0.35 eV, or 32% of r²SCAN+rVV10's value. RPBE, without dispersion, has the same sign as r²SCAN+rVV10.", "zero_point_term_to_add_eV": {"r²SCAN+rVV10": -0.02}}], "notes": ["A separate search over sites and conformers found no product of this equation alone that lies more than 0.05 eV below this path's."], "states": {"about": "All of these are r²SCAN+rVV10's, unless a key names another method. An atom's number is its place in the cell, and a bonded neighbour is any atom within about 1.3 times the sum of the covalent radii, which at a saddle can be a mere contact. Energies count from the surface before the step, with any arriving gas far away. An imaginary wavenumber is from DFT's curvature along a direction that the optimiser's model gave, so its size is a lower limit. Atoms' moments are Hirshfeld's. A slab's gap and edges are those of the whole thin slab at its k-points, surface states and underside included, so they aren't the material's own. Those points omit Γ, so they can overstate even the slab's gap, and serve only to compare states. Where a molecule has no bound empty level, its LUMO is a state of its box. The dipole is the whole cell's, and is positive where its positive end is on top.", "in_order": [{"state": "the surface before the step", "is": "a minimum", "energy_eV": 0.0, "lengths_Å": {"Ga49–Sb43": 2.66, "Ga49–Sb55": 2.76, "Ga49–Sb59": 2.62}, "bonded_neighbours_Å": {"Sb43": "Ga28 2.63, Ga39 2.65, Ga49 2.66, Ga37 2.66", "Ga49": "Cl61 2.19, Sb59 2.62, Sb43 2.66, Sb55 2.76", "Sb55": "Cl62 2.39, Ga51 2.65, Ga40 2.65, Ga49 2.76", "Sb59": "Ga53 2.61, Ga49 2.62, Ga38 2.66"}, "bader_charges_e": {"Sb43": -0.37, "Ga49": 0.7, "Sb55": 0.22, "Sb59": -0.23}, "gap_eV": {"r²SCAN+rVV10": 1.32, "HSE06-D3(BJ)": 1.66}, "band_edges_from_the_vacuum_eV": {"r²SCAN+rVV10": {"highest_filled": -5.51, "lowest_empty": -4.19}, "HSE06-D3(BJ)": {"highest_filled": -5.65, "lowest_empty": -3.99}}, "dipole_e_Å": -0.34}, {"state": "the path's start", "is": "a minimum", "energy_eV": 0.0, "lengths_Å": {"Ga49–Sb43": 2.66, "Ga49–Sb55": 2.76, "Ga49–Sb59": 2.62}}, {"state": "the saddle", "is": "a saddle", "energy_eV": 1.79, "lengths_Å": {"Ga49–Sb43": 3.36, "Ga49–Sb55": 5.16, "Ga49–Sb59": 2.95}, "imaginary_wavenumber_per_cm": 95, "bonded_neighbours_Å": {"Sb43": "Ga28 2.64, Ga37 2.68, Ga39 2.74, Sb59 3.49", "Ga49": "Cl61 2.22, Sb60 2.89, Sb59 2.95", "Sb55": "Cl62 2.44, Ga51 2.63, Ga40 2.67", "Sb59": "Ga53 2.62, Ga38 2.72, Ga49 2.95, Sb43 3.49"}, "bader_charges_e": {"Sb43": -0.32, "Ga49": 0.57, "Sb55": 0.34, "Sb59": -0.06}, "moments_muB": {"cell": 0.0}, "gap_eV": {"r²SCAN+rVV10": 0.31, "HSE06-D3(BJ)": 0.56}, "dipole_e_Å": -0.25, "other_bonds_since_the_reactants": "Ga49–Sb60 formed"}, {"state": "the path's end", "is": "a minimum", "energy_eV": 0.94, "lengths_Å": {"Ga49–Sb43": 4.9, "Ga49–Sb55": 7.32, "Ga49–Sb59": 3.98}, "bonded_neighbours_Å": {"Sb43": "Ga28 2.64, Ga37 2.66, Ga39 2.78, Sb59 2.99", "Ga49": "Cl61 2.16, Ga53 2.54, Sb60 2.91", "Sb55": "Cl62 2.43, Ga51 2.64, Ga40 2.67", "Sb59": "Ga53 2.71, Ga38 2.73, Sb43 2.99"}, "bader_charges_e": {"Sb43": -0.3, "Ga49": 0.63, "Sb55": 0.31, "Sb59": -0.1}, "gap_eV": {"r²SCAN+rVV10": 1.14, "HSE06-D3(BJ)": 1.45}, "dipole_e_Å": -0.38, "other_bonds_since_the_reactants": "Sb43–Sb59, Ga49–Ga53 and Ga49–Sb60 formed"}, {"state": "the surface after the step", "is": "a minimum", "bonded_neighbours_Å": {"Sb43": "Ga28 2.64, Ga37 2.66, Ga39 2.80, Sb59 3.01", "Sb55": "Cl62 2.43, Ga51 2.63, Ga40 2.67", "Sb59": "Ga53 2.64, Ga38 2.74, Sb43 3.01"}, "bader_charges_e": {"Sb43": -0.29, "Sb55": 0.3, "Sb59": -0.1}, "gap_eV": {"r²SCAN+rVV10": 1.08, "HSE06-D3(BJ)": 1.39}, "band_edges_from_the_vacuum_eV": {"r²SCAN+rVV10": {"highest_filled": -5.26, "lowest_empty": -4.18}, "HSE06-D3(BJ)": {"highest_filled": -5.39, "lowest_empty": -3.99}}, "dipole_e_Å": -0.11, "other_bonds_since_the_reactants": "Sb43–Sb59 formed"}, {"state": "the leaving gas", "is": "a molecule of GaCl", "bonded_neighbours_Å": {"Ga49": "Cl61 2.20"}, "bader_charges_e": {"Ga49": 0.65}, "homo_lumo_gap_eV": {"r²SCAN+rVV10": 4.64, "HSE06-D3(BJ)": 5.15}}]}, "structures": {"about": "Positions in Å of the reacting groups and the atoms that hold them, with the vacuum along +z. The minima and saddles are r²SCAN+rVV10's. The slab is periodic in its plane, so two bonded atoms may be printed a cell apart.", "the path's start": "Ga28 4.29 3.02 10.59; Ga37 2.18 -0.06 12.84; Ga38 2.15 6.00 12.84; Ga39 6.44 -0.06 12.86; Ga40 6.46 6.10 12.64; Sb43 4.31 1.53 12.76; Ga49 4.03 3.07 14.91; Ga51 8.84 3.41 14.42; Ga53 0.02 3.49 14.47; Sb55 6.42 4.43 14.70; Sb59 2.12 4.84 15.23; Sb60 2.15 -1.34 15.19; Cl61 4.26 1.75 16.65; Cl62 6.65 6.14 16.37", "the saddle": "Ga28 4.29 2.99 10.62; Ga37 2.22 0.05 12.69; Ga38 2.30 5.85 12.81; Ga39 6.36 0.07 12.92; Ga40 6.55 5.98 12.75; Sb43 4.23 1.80 12.98; Ga49 2.52 1.32 15.83; Ga51 8.76 3.54 14.43; Ga53 -0.02 3.45 14.39; Sb55 6.43 4.60 15.03; Sb59 2.46 4.11 14.90; Sb60 2.20 -1.42 14.97; Cl61 4.43 1.21 16.97; Cl62 7.35 6.53 16.20", "the path's end": "Ga28 4.30 3.04 10.57; Ga37 2.10 -0.03 12.62; Ga38 2.33 5.77 12.88; Ga39 6.36 0.15 12.96; Ga40 6.59 6.07 12.81; Sb43 4.07 1.74 12.85; Ga49 0.59 0.88 16.19; Ga51 9.04 3.55 14.47; Ga53 0.29 2.90 14.67; Sb55 6.75 4.69 15.09; Sb59 2.85 3.78 14.66; Sb60 2.06 -1.31 14.97; Cl61 0.53 0.41 18.30; Cl62 7.67 6.65 16.22"}, "run_times": ["search for the lowest product with the learned potential PET-MAD and D3(BJ), 2 runs (62 atoms): 69 to 130 s each on 16 vCPUs (AMD EPYC, Intel Xeon).", "r²SCAN+rVV10 relaxation, with the learned potential PET-MAD choosing the steps, 7 runs (60 to 62 atoms): 82 to 180 s each on 16 vCPUs (AMD EPYC, Intel Xeon).", "r²SCAN+rVV10 single point, with a search for lower electronic states, 11 runs (60 to 62 atoms): 93 to 754 s each on 16 vCPUs (AMD EPYC, Intel Xeon, Intel Xeon 6975P-C).", "r²SCAN+rVV10 relaxation of a molecule in the DFT code, with the learned potential PET-MAD choosing the steps, 2 runs (2 atoms): 10 to 35 s each on 8 vCPUs (AMD EPYC, Intel Xeon).", "r²SCAN+rVV10 single point of a molecule in the DFT code, with a search for lower electronic states, 2 runs (2 atoms): 13 to 35 s each on 8 vCPUs (AMD EPYC, Intel Xeon).", "relaxations with the learned potential PET-MAD and D3(BJ) (62 atoms): 73 s on 8 vCPUs (AMD EPYC).", "search for the step's paths with the learned potential PET-MAD and D3(BJ) (62 atoms): 964 s on 16 vCPUs (AMD EPYC).", "starts for a second search with the learned potential PET-MAD and D3(BJ) (62 atoms): 85 s on 8 vCPUs (Intel Xeon).", "searches for saddles and their ends with a learned potential, and not DFT (62 atoms): 16 s on one shared H100.", "single points on a second search's paths with the learned potential PET-MAD and D3(BJ) (62 atoms): 33 s on 4 vCPUs (AMD EPYC).", "r²SCAN+rVV10 search for saddles and their ends in the DFT code, with the learned potential PET-MAD choosing the steps (62 atoms): 3,209 s on 16 vCPUs (AMD EPYC).", "first guesses at the step's saddles with the learned potential PET-MAD and D3(BJ) (62 atoms): 103 s on 16 vCPUs (AMD EPYC).", "relaxations with a learned potential, and not DFT (60 atoms): 6 s on one shared H100.", "checks of the proposed structures with the learned potential PET-MAD and D3(BJ) (62 atoms): 19 s on 8 vCPUs (Intel Xeon).", "rev-vdW-DF2 single point of a molecule in the DFT code, with a search for lower electronic states (2 atoms): 24 s on 8 vCPUs (Intel Xeon).", "RPBE single point of a molecule in the DFT code, with a search for lower electronic states (2 atoms): 12 s on 8 vCPUs (Intel Xeon).", "HSE06-D3(BJ) single point of a molecule in the DFT code, with a search for lower electronic states (2 atoms): 24 s on 8 vCPUs (Intel Xeon).", "rev-vdW-DF2 single point, with a search for lower electronic states (62 atoms): 152 s on 16 vCPUs (AMD EPYC 9755).", "RPBE single point, with a search for lower electronic states (62 atoms): 115 s on 16 vCPUs (Intel Xeon 6975P-C).", "HSE06-D3(BJ) single point, with a search for lower electronic states (62 atoms): 22 s on one H100.", "rev-vdW-DF2 single points on 3 structures in the DFT code, with a search for lower electronic states (62 atoms): 724 s on 16 vCPUs (Intel Xeon).", "RPBE single points on 3 structures in the DFT code, with a search for lower electronic states (62 atoms): 522 s on 16 vCPUs (AMD EPYC 9755).", "HSE06-D3(BJ) single points on 3 structures in the DFT code, with a search for lower electronic states (62 atoms): 71 s on one H100.", "r²SCAN+rVV10 force constants by finite differences in the DFT code, 4 runs (60 to 62 atoms): 1,175 to 13,403 s each on 16 vCPUs (AMD EPYC, AMD EPYC 9755, Intel Xeon).", "r²SCAN+rVV10 force constants by finite differences in the DFT code (2 atoms): 38 s on 8 vCPUs (AMD EPYC 9755)."]}